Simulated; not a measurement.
{"material": "amorphous Ba₀.₈Be₀.₂O₁ on GaN", "family": "amorphous insulators on GaN and silicon carbide", "design": {"channel": "GaN", "host": "Ba", "guest": "Be", "share": 0.2, "nitrogen": 0}, "what": "one periodic stack of amorphous Ba₀.₈Be₀.₂O₁ and GaN(0001), with two interfaces", "formula": "Ba40Be10Ga120H18N120O59", "method": "Quenched from the melt with the learned potential PET-MAD, and partly relaxed in r²SCAN with the channel's inner planes held. The barriers use this stack's line-up, HSE06 edges for the channel, and dielectric-dependent PBE0 edges for the vibrating glass. The channel is two mirrored halves, whose backs are capped with hydrogen and face each other across a gap.", "check_against_measurements": {"summary": "Barriers for holes were compared with 18 photoemission values from three groups, mostly of simple oxides on GaN. A change of insulator within one group's values was 0.63 eV off, against 1.03 eV for predicting no change, but among the metal oxides alone it was hardly better than predicting no change. Barriers for electrons failed the same check (1.6 eV off, no better than no change), and oxynitrides, the interface's own dipole and the other properties are unchecked.", "properties": {"barrier for holes": {"bar": "missed, with an error in a change of 0.63 eV, where 0.5 was allowed and predicting no change gives 1.03", "least_change_taken_as_resolved": "0.65 eV"}}, "failed": {"barrier for electrons": "an error in a change of 1.63 eV, against a bar of 0.50 and 1.60 for predicting no change"}}, "known_limit": "Against 12 measured cases on GaN and SiC, ten of this method's conduction edges were within about 0.8 eV, as often high as low. MgO's was about 3 eV too low, and that of an oxide of Al and Ti 1.5 eV too high. So a change in the barrier for electrons between insulators was no better than predicting none.", "caveats": ["By our own rule, a cell is partly crystallised if its cations' strongest Bragg peak is over half a perfect crystal's. Glassy ones have 0.15 to 0.4 of it, and some lie between.", "The hybrid's gaps of these glasses can miss those of real films by about 2 eV either way. Silica's is 9.9 eV against a measured 8.9 (Afanas'ev and Stesmans, 2000), and MgO's barriers on GaN are 2.3 eV for holes and 0.1 for electrons, against a measured 1.2 and 2.8 (Supardan and colleagues, 2019)."], "quench_ps": 13.8, "partly_crystallised": false, "strongest_bragg_peak_of_the_cations": 0.177, "barriers_ev": {"electrons": 1.133, "holes": -0.282}, "r2scan_gap_at_one_k_point_ev": 1.154, "largest_force_left_ev_angstrom": 0.31, "structure_from_learned_potential": {"lattice_angstrom": [[9.567, 5.524, 0.0], [-9.567, 5.524, 0.0], [0.0, 0.0, 53.565]], "sites_fractional": [["Ga", 0.0058, 0.5055, 0.5241], ["Ga", 0.1729, 0.8371, 0.5254], ["Ga", 0.0023, 0.9995, 0.5143], ["Ga", 0.1612, 0.3305, 0.527], ["Ga", 0.3306, 0.663, 0.5256], ["Ga", 0.3358, 0.1677, 0.5243], ["Ga", 0.5056, 0.4989, 0.5258], ["Ga", 0.6671, 0.8344, 0.5165], ["Ga", 0.4967, 0.004, 0.5246], ["Ga", 0.6686, 0.3351, 0.5165], ["Ga", 0.8341, 0.6709, 0.5259], ["Ga", 0.8318, 0.161, 0.524], ["N", 0.1709, 0.6714, 0.5115], ["N", 0.3328, 0.0024, 0.511], ["N", 0.1675, 0.1694, 0.5114], ["N", 0.3349, 0.4956, 0.5138], ["N", 0.499, 0.8345, 0.5128], ["N", 0.5015, 0.335, 0.5109], ["N", 0.6678, 0.6672, 0.5115], ["N", 0.8347, 0.9986, 0.5092], ["N", 0.6663, 0.1659, 0.5115], ["N", 0.8359, 0.505, 0.5124], ["N", 0.0017, 0.8308, 0.5121], ["N", 0.9965, 0.3321, 0.5124], ["Ga", 0.1678, 0.6677, 0.4756], ["Ga", 0.3326, 0.0001, 0.4754], ["Ga", 0.1702, 0.171, 0.4746], ["Ga", 0.3333, 0.4993, 0.4767], ["Ga", 0.4966, 0.8328, 0.4751], ["Ga", 0.4982, 0.3335, 0.4745], ["Ga", 0.6665, 0.6641, 0.4748], ["Ga", 0.833, 0.0013, 0.4728], ["Ga", 0.6662, 0.1646, 0.4746], ["Ga", 0.8362, 0.5023, 0.4749], ["Ga", 0.0009, 0.8299, 0.4747], ["Ga", 0.0005, 0.3337, 0.476], ["N", 0.0, 0.5, 0.4634], ["N", 0.1667, 0.8333, 0.4634], ["N", 0.0, 0.0, 0.4634], ["N", 0.1667, 0.3333, 0.4634], ["N", 0.3333, 0.6667, 0.4634], ["N", 0.3333, 0.1667, 0.4634], ["N", 0.5, 0.5, 0.4634], ["N", 0.6667, 0.8333, 0.4634], ["N", 0.5, 0.0, 0.4634], ["N", 0.6667, 0.3333, 0.4634], ["N", 0.8333, 0.6667, 0.4634], ["N", 0.8333, 0.1667, 0.4634], ["Ga", 0.0, 0.5, 0.4268], ["Ga", 0.1667, 0.8333, 0.4268], ["Ga", 0.0, 0.0, 0.4268], ["Ga", 0.1667, 0.3333, 0.4268], ["Ga", 0.3333, 0.6667, 0.4268], ["Ga", 0.3333, 0.1667, 0.4268], ["Ga", 0.5, 0.5, 0.4268], ["Ga", 0.6667, 0.8333, 0.4268], ["Ga", 0.5, 0.0, 0.4268], ["Ga", 0.6667, 0.3333, 0.4268], ["Ga", 0.8333, 0.6667, 0.4268], ["Ga", 0.8333, 0.1667, 0.4268], ["N", 0.1667, 0.6667, 0.4149], ["N", 0.3333, 1.0, 0.4149], ["N", 0.1667, 0.1667, 0.4149], ["N", 0.3333, 0.5, 0.4149], ["N", 0.5, 0.8333, 0.4149], ["N", 0.5, 0.3333, 0.4149], ["N", 0.6667, 0.6667, 0.4149], ["N", 0.8333, 1.0, 0.4149], ["N", 0.6667, 0.1667, 0.4149], ["N", 0.8333, 0.5, 0.4149], ["N", 0.0, 0.8333, 0.4149], ["N", 1.0, 0.3333, 0.4149], ["Ga", 0.1667, 0.6667, 0.3783], ["Ga", 0.3333, 1.0, 0.3783], ["Ga", 0.1667, 0.1667, 0.3783], ["Ga", 0.3333, 0.5, 0.3783], ["Ga", 0.5, 0.8333, 0.3783], ["Ga", 0.5, 0.3333, 0.3783], ["Ga", 0.6667, 0.6667, 0.3783], ["Ga", 0.8333, 1.0, 0.3783], ["Ga", 0.6667, 0.1667, 0.3783], ["Ga", 0.8333, 0.5, 0.3783], ["Ga", 0.0, 0.8333, 0.3783], ["Ga", 1.0, 0.3333, 0.3783], ["N", 0.0, 0.5, 0.3664], ["N", 0.1667, 0.8333, 0.3664], ["N", 0.0, 0.0, 0.3664], ["N", 0.1667, 0.3333, 0.3664], ["N", 0.3333, 0.6667, 0.3664], ["N", 0.3333, 0.1667, 0.3664], ["N", 0.5, 0.5, 0.3664], ["N", 0.6667, 0.8333, 0.3664], ["N", 0.5, 0.0, 0.3664], ["N", 0.6667, 0.3333, 0.3664], ["N", 0.8333, 0.6667, 0.3664], ["N", 0.8333, 0.1667, 0.3664], ["Ga", 0.0, 0.5, 0.3299], ["Ga", 0.1667, 0.8333, 0.3299], ["Ga", 0.0, 0.0, 0.3299], ["Ga", 0.1667, 0.3333, 0.3299], ["Ga", 0.3333, 0.6667, 0.3299], ["Ga", 0.3333, 0.1667, 0.3299], ["Ga", 0.5, 0.5, 0.3299], ["Ga", 0.6667, 0.8333, 0.3299], ["Ga", 0.5, 0.0, 0.3299], ["Ga", 0.6667, 0.3333, 0.3299], ["Ga", 0.8333, 0.6667, 0.3299], ["Ga", 0.8333, 0.1667, 0.3299], ["N", 0.1667, 0.6667, 0.3179], ["N", 0.3333, 1.0, 0.3179], ["N", 0.1667, 0.1667, 0.3179], ["N", 0.3333, 0.5, 0.3179], ["N", 0.5, 0.8333, 0.3179], ["N", 0.5, 0.3333, 0.3179], ["N", 0.6667, 0.6667, 0.3179], ["N", 0.8333, 1.0, 0.3179], ["N", 0.6667, 0.1667, 0.3179], ["N", 0.8333, 0.5, 0.3179], ["N", 0.0, 0.8333, 0.3179], ["N", 1.0, 0.3333, 0.3179], ["H", 0.3333, 1.0, 0.2989], ["H", 0.1667, 0.1667, 0.2989], ["H", 0.3333, 0.5, 0.2989], ["H", 0.5, 0.8333, 0.2989], ["H", 0.6667, 0.6667, 0.2989], ["H", 0.6667, 0.1667, 0.2989], ["H", 0.8333, 0.5, 0.2989], ["H", 0.0, 0.8333, 0.2989], ["H", 1.0, 0.3333, 0.2989], ["Ga", 0.9997, 0.5017, 0.0066], ["Ga", 0.1608, 0.8205, 0.9974], ["Ga", 0.9872, 0.9858, 0.0022], ["Ga", 0.1739, 0.3394, 0.9981], ["Ga", 0.3517, 0.6895, 0.0003], ["Ga", 0.328, 0.1603, 0.9977], ["Ga", 0.503, 0.5178, 0.9993], ["Ga", 0.6882, 0.8312, 0.0007], ["Ga", 0.4882, 0.9789, 0.999], ["Ga", 0.6605, 0.3397, 0.9958], ["Ga", 0.8398, 0.684, 0.0021], ["Ga", 0.827, 0.1616, 0.9978], ["N", 0.1715, 0.6652, 0.0124], ["N", 0.328, 0.9926, 0.0105], ["N", 0.1603, 0.1628, 0.01], ["N", 0.3331, 0.5097, 0.0116], ["N", 0.5232, 0.8378, 0.0134], ["N", 0.4934, 0.3372, 0.0097], ["N", 0.6698, 0.6631, 0.0145], ["N", 0.8354, 0.0076, 0.0135], ["N", 0.6576, 0.1656, 0.0083], ["N", 0.8321, 0.5052, 0.0105], ["N", 0.0103, 0.8353, 0.014], ["N", 0.9982, 0.3316, 0.0103], ["Ga", 0.1693, 0.6688, 0.0492], ["Ga", 0.3324, 0.9994, 0.0475], ["Ga", 0.1664, 0.1662, 0.0476], ["Ga", 0.3335, 0.5014, 0.048], ["Ga", 0.5035, 0.8344, 0.0491], ["Ga", 0.4989, 0.334, 0.047], ["Ga", 0.6659, 0.6661, 0.0498], ["Ga", 0.8329, 0.0008, 0.0492], ["Ga", 0.6649, 0.1664, 0.0467], ["Ga", 0.8304, 0.5, 0.0487], ["Ga", 0.0022, 0.8338, 0.0496], ["Ga", 0.9999, 0.3304, 0.0484], ["N", 0.0, 0.5, 0.0604], ["N", 0.1667, 0.8333, 0.0604], ["N", 0.0, 0.0, 0.0604], ["N", 0.1667, 0.3333, 0.0604], ["N", 0.3333, 0.6667, 0.0604], ["N", 0.3333, 0.1667, 0.0604], ["N", 0.5, 0.5, 0.0604], ["N", 0.6667, 0.8333, 0.0604], ["N", 0.5, 0.0, 0.0604], ["N", 0.6667, 0.3333, 0.0604], ["N", 0.8333, 0.6667, 0.0604], ["N", 0.8333, 0.1667, 0.0604], ["Ga", 0.0, 0.5, 0.097], ["Ga", 0.1667, 0.8333, 0.097], ["Ga", 0.0, 0.0, 0.097], ["Ga", 0.1667, 0.3333, 0.097], ["Ga", 0.3333, 0.6667, 0.097], ["Ga", 0.3333, 0.1667, 0.097], ["Ga", 0.5, 0.5, 0.097], ["Ga", 0.6667, 0.8333, 0.097], ["Ga", 0.5, 0.0, 0.097], ["Ga", 0.6667, 0.3333, 0.097], ["Ga", 0.8333, 0.6667, 0.097], ["Ga", 0.8333, 0.1667, 0.097], ["N", 0.1667, 0.6667, 0.1089], ["N", 0.3333, 1.0, 0.1089], ["N", 0.1667, 0.1667, 0.1089], ["N", 0.3333, 0.5, 0.1089], ["N", 0.5, 0.8333, 0.1089], ["N", 0.5, 0.3333, 0.1089], ["N", 0.6667, 0.6667, 0.1089], ["N", 0.8333, 1.0, 0.1089], ["N", 0.6667, 0.1667, 0.1089], ["N", 0.8333, 0.5, 0.1089], ["N", 0.0, 0.8333, 0.1089], ["N", 1.0, 0.3333, 0.1089], ["Ga", 0.1667, 0.6667, 0.1455], ["Ga", 0.3333, 1.0, 0.1455], ["Ga", 0.1667, 0.1667, 0.1455], ["Ga", 0.3333, 0.5, 0.1455], ["Ga", 0.5, 0.8333, 0.1455], ["Ga", 0.5, 0.3333, 0.1455], ["Ga", 0.6667, 0.6667, 0.1455], ["Ga", 0.8333, 1.0, 0.1455], ["Ga", 0.6667, 0.1667, 0.1455], ["Ga", 0.8333, 0.5, 0.1455], ["Ga", 0.0, 0.8333, 0.1455], ["Ga", 1.0, 0.3333, 0.1455], ["N", 0.0, 0.5, 0.1574], ["N", 0.1667, 0.8333, 0.1574], ["N", 0.0, 0.0, 0.1574], ["N", 0.1667, 0.3333, 0.1574], ["N", 0.3333, 0.6667, 0.1574], ["N", 0.3333, 0.1667, 0.1574], ["N", 0.5, 0.5, 0.1574], ["N", 0.6667, 0.8333, 0.1574], ["N", 0.5, 0.0, 0.1574], ["N", 0.6667, 0.3333, 0.1574], ["N", 0.8333, 0.6667, 0.1574], ["N", 0.8333, 0.1667, 0.1574], ["Ga", 0.0, 0.5, 0.1939], ["Ga", 0.1667, 0.8333, 0.1939], ["Ga", 0.0, 0.0, 0.1939], ["Ga", 0.1667, 0.3333, 0.1939], ["Ga", 0.3333, 0.6667, 0.1939], ["Ga", 0.3333, 0.1667, 0.1939], ["Ga", 0.5, 0.5, 0.1939], ["Ga", 0.6667, 0.8333, 0.1939], ["Ga", 0.5, 0.0, 0.1939], ["Ga", 0.6667, 0.3333, 0.1939], ["Ga", 0.8333, 0.6667, 0.1939], ["Ga", 0.8333, 0.1667, 0.1939], ["N", 0.1667, 0.6667, 0.2059], ["N", 0.3333, 1.0, 0.2059], ["N", 0.1667, 0.1667, 0.2059], ["N", 0.3333, 0.5, 0.2059], ["N", 0.5, 0.8333, 0.2059], ["N", 0.5, 0.3333, 0.2059], ["N", 0.6667, 0.6667, 0.2059], ["N", 0.8333, 1.0, 0.2059], ["N", 0.6667, 0.1667, 0.2059], ["N", 0.8333, 0.5, 0.2059], ["N", 0.0, 0.8333, 0.2059], ["N", 1.0, 0.3333, 0.2059], ["H", 0.3333, 1.0, 0.2249], ["H", 0.1667, 0.1667, 0.2249], ["H", 0.3333, 0.5, 0.2249], ["H", 0.5, 0.8333, 0.2249], ["H", 0.6667, 0.6667, 0.2249], ["H", 0.6667, 0.1667, 0.2249], ["H", 0.8333, 0.5, 0.2249], ["H", 0.0, 0.8333, 0.2249], ["H", 1.0, 0.3333, 0.2249], ["O", 0.8524, 0.1526, 0.8323], ["Be", 0.8867, 0.0014, 0.7498], ["Ba", 0.099, 0.0577, 0.5757], ["O", 0.6705, 0.0757, 0.8987], ["Ba", 0.0342, 0.1611, 0.6344], ["O", 0.7927, 0.4947, 0.7337], ["O", 0.8275, 0.1344, 0.9642], ["O", 0.3166, 0.6503, 0.5593], ["O", 0.7136, 0.4966, 0.5971], ["O", 0.7025, 0.2442, 0.7551], ["O", 0.3294, 0.7442, 0.9126], ["Ba", 0.1724, 0.6303, 0.7609], ["O", 0.0068, 0.9163, 0.6155], ["O", 0.8514, 0.1207, 0.7494], ["Ba", 0.1864, 0.993, 0.7547], ["Ba", 0.584, 0.02, 0.7212], ["O", 0.0262, 0.5285, 0.5575], ["Ba", 0.6832, 0.2142, 0.8072], ["O", 0.5568, 0.5023, 0.5584], ["Ba", 0.9879, 0.1995, 0.7053], ["Be", 0.7146, 0.3926, 0.7562], ["O", 0.7934, 0.0839, 0.6143], ["Ba", 0.2437, 0.9863, 0.6375], ["O", 0.2854, 0.2248, 0.6135], ["O", 0.1258, 0.3029, 0.5601], ["O", 0.6294, 0.316, 0.637], ["Ba", 0.0046, 0.6915, 0.5958], ["O", 0.6639, 0.4328, 0.7797], ["O", 0.5233, 0.6966, 0.6147], ["Ba", 0.1844, 0.5631, 0.9453], ["O", 0.4141, 0.8969, 0.6705], ["Ba", 0.6751, 0.8599, 0.8441], ["Ba", 0.1914, 0.8293, 0.6948], ["Ba", 0.3992, 0.6106, 0.7141], ["Be", 0.8449, 0.2567, 0.7493], ["O", 0.6722, 0.3124, 0.8524], ["Ba", 0.5712, 0.8116, 0.777], ["Ba", 0.7017, 0.4272, 0.6867], ["O", 0.9839, 0.9963, 0.7292], ["Ba", 0.9114, 0.2955, 0.5839], ["O", 0.7898, 0.0912, 0.5549], ["Ba", 0.0341, 0.1476, 0.9406], ["Be", 0.6988, 0.5625, 0.5724], ["O", 0.6699, 0.3807, 0.9623], ["Ba", 0.6478, 0.0834, 0.652], ["Be", 0.9977, 0.9675, 0.6749], ["O", 0.3179, 0.8579, 0.7356], ["O", 0.1833, 0.8624, 0.5591], ["Ba", 0.5859, 0.8361, 0.9212], ["Be", 0.1681, 0.5711, 0.5715], ["O", 0.5425, 0.5253, 0.6918], ["O", 0.9706, 0.3957, 0.74], ["Ba", 0.8639, 0.2748, 0.8712], ["Ba", 0.3205, 0.6921, 0.6365], ["Ba", 0.4375, 0.425, 0.7898], ["O", 0.7775, 0.2308, 0.6876], ["O", 0.6836, 0.7439, 0.8882], ["Ba", 0.0087, 0.8994, 0.8771], ["O", 0.0812, 0.745, 0.9663], ["O", 0.3833, 0.8292, 0.9738], ["O", 0.5021, 0.972, 0.8218], ["Ba", 0.4484, 0.3803, 0.945], ["O", 0.8303, 0.6823, 0.5594], ["Be", 0.3289, 0.9198, 0.5723], ["Ba", 0.2525, 0.9409, 0.8174], ["O", 0.1527, 0.0874, 0.6734], ["Ba", 0.7154, 0.5603, 0.863], ["O", 0.8432, 0.8949, 0.7713], ["Ba", 0.7564, 0.7953, 0.6373], ["O", 0.9488, 0.8072, 0.6741], ["O", 0.5953, 0.6639, 0.8118], ["O", 0.25, 0.1434, 0.7933], ["Ba", 0.4991, 0.2249, 0.5915], ["Ba", 0.771, 0.2653, 0.9337], ["Ba", 0.7873, 0.7429, 0.7176], ["O", 0.3756, 0.576, 0.7615], ["O", 0.5269, 0.5964, 0.9675], ["Ba", 0.8399, 0.6919, 0.7947], ["O", 0.0185, 0.3728, 0.9156], ["Ba", 0.5965, 0.9004, 0.5844], ["O", 0.4713, 0.0022, 0.5578], ["Ba", 0.3663, 0.3447, 0.6611], ["Be", 0.9571, 0.7065, 0.655], ["O", 0.0934, 0.7128, 0.6474], ["Ba", 0.3564, 0.4652, 0.5892], ["Ba", 0.8735, 0.7107, 0.9372], ["O", 0.3216, 0.1461, 0.9636], ["O", 0.8208, 0.5856, 0.6432], ["O", 0.1454, 0.5295, 0.5992], ["Ba", 0.1595, 0.6564, 0.8789], ["O", 0.9278, 0.6371, 0.8884], ["O", 0.335, 0.1899, 0.557], ["Ba", 0.2706, 0.9342, 0.9381], ["O", 0.1967, 0.425, 0.6617], ["O", 0.8409, 0.8378, 0.978], ["Ba", 0.988, 0.4487, 0.6613], ["O", 0.2043, 0.3589, 0.9643], ["Be", 0.7174, 0.4634, 0.6259], ["Ba", 0.993, 0.0825, 0.8056], ["O", 0.2269, 0.8971, 0.8654], ["O", 0.3514, 0.9237, 0.6005], ["O", 0.0535, 0.9435, 0.9235], ["O", 0.8828, 0.0067, 0.6696], ["O", 0.1022, 0.7846, 0.7833], ["O", 0.004, 0.568, 0.7017], ["Ba", 0.4916, 0.059, 0.8672], ["O", 0.9093, 0.8667, 0.8325], ["Be", 0.9216, 0.4834, 0.7247], ["O", 0.6129, 0.8151, 0.7271]]}, "structure_after_r2scan": {"lattice_angstrom": [[9.567, 5.524, 0.0], [-9.567, 5.524, 0.0], [0.0, 0.0, 53.565]], "sites_fractional": [["Ga", 0.0045, 0.5034, 0.5246], ["Ga", 0.1712, 0.8343, 0.5262], ["Ga", 0.0017, 0.9984, 0.5157], ["Ga", 0.1599, 0.3276, 0.5274], ["Ga", 0.3288, 0.6609, 0.5261], ["Ga", 0.3345, 0.1658, 0.5249], ["Ga", 0.5028, 0.4981, 0.5261], ["Ga", 0.6672, 0.8348, 0.518], ["Ga", 0.4942, 0.9996, 0.5255], ["Ga", 0.6665, 0.333, 0.5171], ["Ga", 0.8314, 0.667, 0.5265], ["Ga", 0.8305, 0.1579, 0.5247], ["N", 0.1693, 0.6693, 0.5118], ["N", 0.3315, 0.9999, 0.5114], ["N", 0.167, 0.1675, 0.5115], ["N", 0.3328, 0.4943, 0.5138], ["N", 0.4979, 0.8321, 0.5129], ["N", 0.5001, 0.334, 0.5112], ["N", 0.6669, 0.6667, 0.512], ["N", 0.8346, 0.9974, 0.5093], ["N", 0.6643, 0.1634, 0.5121], ["N", 0.8346, 0.5026, 0.5124], ["N", 0.9997, 0.8287, 0.5126], ["N", 0.995, 0.3298, 0.5127], ["Ga", 0.1677, 0.6676, 0.476], ["Ga", 0.3325, 0.9999, 0.4759], ["Ga", 0.1697, 0.1704, 0.475], ["Ga", 0.3329, 0.499, 0.477], ["Ga", 0.4967, 0.8326, 0.4755], ["Ga", 0.4979, 0.3334, 0.4749], ["Ga", 0.6664, 0.6645, 0.4753], ["Ga", 0.8331, 0.0009, 0.4732], ["Ga", 0.6659, 0.1642, 0.4752], ["Ga", 0.836, 0.5021, 0.4753], ["Ga", 0.0007, 0.8299, 0.4753], ["Ga", 0.0003, 0.3334, 0.4764], ["N", 0.0, 0.5, 0.4634], ["N", 0.1667, 0.8333, 0.4634], ["N", 0.0, 0.0, 0.4634], ["N", 0.1667, 0.3333, 0.4634], ["N", 0.3333, 0.6667, 0.4634], ["N", 0.3333, 0.1667, 0.4634], ["N", 0.5, 0.5, 0.4634], ["N", 0.6667, 0.8333, 0.4634], ["N", 0.5, 0.0, 0.4634], ["N", 0.6667, 0.3333, 0.4634], ["N", 0.8333, 0.6667, 0.4634], ["N", 0.8333, 0.1667, 0.4634], ["Ga", 0.0, 0.5, 0.4268], ["Ga", 0.1667, 0.8333, 0.4268], ["Ga", 0.0, 0.0, 0.4268], ["Ga", 0.1667, 0.3333, 0.4268], ["Ga", 0.3333, 0.6667, 0.4268], ["Ga", 0.3333, 0.1667, 0.4268], ["Ga", 0.5, 0.5, 0.4268], ["Ga", 0.6667, 0.8333, 0.4268], ["Ga", 0.5, 0.0, 0.4268], ["Ga", 0.6667, 0.3333, 0.4268], ["Ga", 0.8333, 0.6667, 0.4268], ["Ga", 0.8333, 0.1667, 0.4268], ["N", 0.1667, 0.6667, 0.4149], ["N", 0.3333, 1.0, 0.4149], ["N", 0.1667, 0.1667, 0.4149], ["N", 0.3333, 0.5, 0.4149], ["N", 0.5, 0.8333, 0.4149], ["N", 0.5, 0.3333, 0.4149], ["N", 0.6667, 0.6667, 0.4149], ["N", 0.8333, 1.0, 0.4149], ["N", 0.6667, 0.1667, 0.4149], ["N", 0.8333, 0.5, 0.4149], ["N", 0.0, 0.8333, 0.4149], ["N", 1.0, 0.3333, 0.4149], ["Ga", 0.1667, 0.6667, 0.3783], ["Ga", 0.3333, 1.0, 0.3783], ["Ga", 0.1667, 0.1667, 0.3783], ["Ga", 0.3333, 0.5, 0.3783], ["Ga", 0.5, 0.8333, 0.3783], ["Ga", 0.5, 0.3333, 0.3783], ["Ga", 0.6667, 0.6667, 0.3783], ["Ga", 0.8333, 1.0, 0.3783], ["Ga", 0.6667, 0.1667, 0.3783], ["Ga", 0.8333, 0.5, 0.3783], ["Ga", 0.0, 0.8333, 0.3783], ["Ga", 1.0, 0.3333, 0.3783], ["N", 0.0, 0.5, 0.3664], ["N", 0.1667, 0.8333, 0.3664], ["N", 0.0, 0.0, 0.3664], ["N", 0.1667, 0.3333, 0.3664], ["N", 0.3333, 0.6667, 0.3664], ["N", 0.3333, 0.1667, 0.3664], ["N", 0.5, 0.5, 0.3664], ["N", 0.6667, 0.8333, 0.3664], ["N", 0.5, 0.0, 0.3664], ["N", 0.6667, 0.3333, 0.3664], ["N", 0.8333, 0.6667, 0.3664], ["N", 0.8333, 0.1667, 0.3664], ["Ga", 0.0, 0.5, 0.3299], ["Ga", 0.1667, 0.8333, 0.3299], ["Ga", 0.0, 0.0, 0.3299], ["Ga", 0.1667, 0.3333, 0.3299], ["Ga", 0.3333, 0.6667, 0.3299], ["Ga", 0.3333, 0.1667, 0.3299], ["Ga", 0.5, 0.5, 0.3299], ["Ga", 0.6667, 0.8333, 0.3299], ["Ga", 0.5, 0.0, 0.3299], ["Ga", 0.6667, 0.3333, 0.3299], ["Ga", 0.8333, 0.6667, 0.3299], ["Ga", 0.8333, 0.1667, 0.3299], ["N", 0.1667, 0.6667, 0.3179], ["N", 0.3333, 1.0, 0.3179], ["N", 0.1667, 0.1667, 0.3179], ["N", 0.3333, 0.5, 0.3179], ["N", 0.5, 0.8333, 0.3179], ["N", 0.5, 0.3333, 0.3179], ["N", 0.6667, 0.6667, 0.3179], ["N", 0.8333, 1.0, 0.3179], ["N", 0.6667, 0.1667, 0.3179], ["N", 0.8333, 0.5, 0.3179], ["N", 0.0, 0.8333, 0.3179], ["N", 1.0, 0.3333, 0.3179], ["H", 0.3333, 1.0, 0.2989], ["H", 0.1667, 0.1667, 0.2989], ["H", 0.3333, 0.5, 0.2989], ["H", 0.5, 0.8333, 0.2989], ["H", 0.6667, 0.6667, 0.2989], ["H", 0.6667, 0.1667, 0.2989], ["H", 0.8333, 0.5, 0.2989], ["H", 0.0, 0.8333, 0.2989], ["H", 1.0, 0.3333, 0.2989], ["Ga", 0.0008, 0.5064, 0.0063], ["Ga", 0.159, 0.82, 0.9986], ["Ga", 0.9871, 0.9877, 0.0023], ["Ga", 0.1735, 0.34, 0.9977], ["Ga", 0.3513, 0.6897, 0.9995], ["Ga", 0.3297, 0.1613, 0.9969], ["Ga", 0.5048, 0.519, 0.9993], ["Ga", 0.6901, 0.8339, 0.0008], ["Ga", 0.4875, 0.9799, 0.999], ["Ga", 0.6613, 0.3438, 0.9961], ["Ga", 0.8449, 0.6866, 0.0009], ["Ga", 0.8246, 0.1637, 0.999], ["N", 0.1741, 0.6667, 0.013], ["N", 0.3276, 0.9936, 0.0106], ["N", 0.1619, 0.1643, 0.0096], ["N", 0.3333, 0.5102, 0.0113], ["N", 0.5228, 0.8381, 0.0132], ["N", 0.4931, 0.3383, 0.0098], ["N", 0.6731, 0.6652, 0.0142], ["N", 0.8359, 0.0099, 0.0141], ["N", 0.655, 0.1675, 0.009], ["N", 0.8327, 0.5069, 0.011], ["N", 0.0098, 0.8381, 0.0145], ["N", 0.9984, 0.3347, 0.0104], ["Ga", 0.1697, 0.6688, 0.0492], ["Ga", 0.3322, 0.9995, 0.0474], ["Ga", 0.1666, 0.1662, 0.0472], ["Ga", 0.3335, 0.5018, 0.0477], ["Ga", 0.5036, 0.8344, 0.0488], ["Ga", 0.4986, 0.3341, 0.0468], ["Ga", 0.6666, 0.6662, 0.0494], ["Ga", 0.8329, 0.001, 0.0494], ["Ga", 0.6639, 0.1665, 0.0467], ["Ga", 0.8302, 0.5004, 0.0484], ["Ga", 0.0015, 0.8338, 0.0497], ["Ga", 0.0001, 0.3312, 0.0481], ["N", 0.0, 0.5, 0.0604], ["N", 0.1667, 0.8333, 0.0604], ["N", 0.0, 0.0, 0.0604], ["N", 0.1667, 0.3333, 0.0604], ["N", 0.3333, 0.6667, 0.0604], ["N", 0.3333, 0.1667, 0.0604], ["N", 0.5, 0.5, 0.0604], ["N", 0.6667, 0.8333, 0.0604], ["N", 0.5, 0.0, 0.0604], ["N", 0.6667, 0.3333, 0.0604], ["N", 0.8333, 0.6667, 0.0604], ["N", 0.8333, 0.1667, 0.0604], ["Ga", 0.0, 0.5, 0.097], ["Ga", 0.1667, 0.8333, 0.097], ["Ga", 0.0, 0.0, 0.097], ["Ga", 0.1667, 0.3333, 0.097], ["Ga", 0.3333, 0.6667, 0.097], ["Ga", 0.3333, 0.1667, 0.097], ["Ga", 0.5, 0.5, 0.097], ["Ga", 0.6667, 0.8333, 0.097], ["Ga", 0.5, 0.0, 0.097], ["Ga", 0.6667, 0.3333, 0.097], ["Ga", 0.8333, 0.6667, 0.097], ["Ga", 0.8333, 0.1667, 0.097], ["N", 0.1667, 0.6667, 0.1089], ["N", 0.3333, 1.0, 0.1089], ["N", 0.1667, 0.1667, 0.1089], ["N", 0.3333, 0.5, 0.1089], ["N", 0.5, 0.8333, 0.1089], ["N", 0.5, 0.3333, 0.1089], ["N", 0.6667, 0.6667, 0.1089], ["N", 0.8333, 1.0, 0.1089], ["N", 0.6667, 0.1667, 0.1089], ["N", 0.8333, 0.5, 0.1089], ["N", 0.0, 0.8333, 0.1089], ["N", 1.0, 0.3333, 0.1089], ["Ga", 0.1667, 0.6667, 0.1455], ["Ga", 0.3333, 1.0, 0.1455], ["Ga", 0.1667, 0.1667, 0.1455], ["Ga", 0.3333, 0.5, 0.1455], ["Ga", 0.5, 0.8333, 0.1455], ["Ga", 0.5, 0.3333, 0.1455], ["Ga", 0.6667, 0.6667, 0.1455], ["Ga", 0.8333, 1.0, 0.1455], ["Ga", 0.6667, 0.1667, 0.1455], ["Ga", 0.8333, 0.5, 0.1455], ["Ga", 0.0, 0.8333, 0.1455], ["Ga", 1.0, 0.3333, 0.1455], ["N", 0.0, 0.5, 0.1574], ["N", 0.1667, 0.8333, 0.1574], ["N", 0.0, 0.0, 0.1574], ["N", 0.1667, 0.3333, 0.1574], ["N", 0.3333, 0.6667, 0.1574], ["N", 0.3333, 0.1667, 0.1574], ["N", 0.5, 0.5, 0.1574], ["N", 0.6667, 0.8333, 0.1574], ["N", 0.5, 0.0, 0.1574], ["N", 0.6667, 0.3333, 0.1574], ["N", 0.8333, 0.6667, 0.1574], ["N", 0.8333, 0.1667, 0.1574], ["Ga", 0.0, 0.5, 0.1939], ["Ga", 0.1667, 0.8333, 0.1939], ["Ga", 0.0, 0.0, 0.1939], ["Ga", 0.1667, 0.3333, 0.1939], ["Ga", 0.3333, 0.6667, 0.1939], ["Ga", 0.3333, 0.1667, 0.1939], ["Ga", 0.5, 0.5, 0.1939], ["Ga", 0.6667, 0.8333, 0.1939], ["Ga", 0.5, 0.0, 0.1939], ["Ga", 0.6667, 0.3333, 0.1939], ["Ga", 0.8333, 0.6667, 0.1939], ["Ga", 0.8333, 0.1667, 0.1939], ["N", 0.1667, 0.6667, 0.2059], ["N", 0.3333, 1.0, 0.2059], ["N", 0.1667, 0.1667, 0.2059], ["N", 0.3333, 0.5, 0.2059], ["N", 0.5, 0.8333, 0.2059], ["N", 0.5, 0.3333, 0.2059], ["N", 0.6667, 0.6667, 0.2059], ["N", 0.8333, 1.0, 0.2059], ["N", 0.6667, 0.1667, 0.2059], ["N", 0.8333, 0.5, 0.2059], ["N", 0.0, 0.8333, 0.2059], ["N", 1.0, 0.3333, 0.2059], ["H", 0.3333, 1.0, 0.2249], ["H", 0.1667, 0.1667, 0.2249], ["H", 0.3333, 0.5, 0.2249], ["H", 0.5, 0.8333, 0.2249], ["H", 0.6667, 0.6667, 0.2249], ["H", 0.6667, 0.1667, 0.2249], ["H", 0.8333, 0.5, 0.2249], ["H", 0.0, 0.8333, 0.2249], ["H", 1.0, 0.3333, 0.2249], ["O", 0.8126, 0.0969, 0.8348], ["Be", 0.8592, 0.9623, 0.7521], ["Ba", 0.0981, 0.0504, 0.5779], ["O", 0.63, 0.0312, 0.9025], ["Ba", 0.0022, 0.1262, 0.6369], ["O", 0.7502, 0.4432, 0.7363], ["O", 0.8104, 0.1309, 0.9658], ["O", 0.3134, 0.6475, 0.5597], ["O", 0.6954, 0.4835, 0.5981], ["O", 0.6725, 0.1993, 0.7602], ["O", 0.2749, 0.704, 0.9156], ["Ba", 0.1418, 0.5979, 0.7596], ["O", 0.9789, 0.895, 0.6179], ["O", 0.8316, 0.0841, 0.7558], ["Ba", 0.1534, 0.9558, 0.7579], ["Ba", 0.5524, 0.0003, 0.722], ["O", 0.0218, 0.5232, 0.558], ["Ba", 0.6558, 0.1844, 0.8107], ["O", 0.5458, 0.501, 0.5589], ["Ba", 0.96, 0.1678, 0.7092], ["Be", 0.6769, 0.3449, 0.7595], ["O", 0.7775, 0.0951, 0.6156], ["Ba", 0.2268, 0.967, 0.6395], ["O", 0.2605, 0.2033, 0.6139], ["O", 0.1243, 0.295, 0.5602], ["O", 0.5922, 0.3037, 0.6388], ["Ba", 0.9853, 0.6771, 0.5978], ["O", 0.6229, 0.3853, 0.7827], ["O", 0.5102, 0.6879, 0.6165], ["Ba", 0.1187, 0.5256, 0.9454], ["O", 0.3903, 0.8927, 0.6723], ["Ba", 0.62, 0.8173, 0.843], ["Ba", 0.1653, 0.8097, 0.6975], ["Ba", 0.3759, 0.5908, 0.7112], ["Be", 0.8168, 0.2151, 0.7545], ["O", 0.6604, 0.2913, 0.8587], ["Ba", 0.5389, 0.7795, 0.7745], ["Ba", 0.6851, 0.4122, 0.6883], ["O", 0.9587, 0.9653, 0.7313], ["Ba", 0.9158, 0.2916, 0.5845], ["O", 0.7879, 0.0816, 0.5553], ["Ba", 0.0076, 0.1328, 0.9413], ["Be", 0.6862, 0.5529, 0.5732], ["O", 0.6729, 0.3917, 0.963], ["Ba", 0.6231, 0.0744, 0.653], ["Be", 0.9754, 0.9384, 0.6775], ["O", 0.2977, 0.8439, 0.7386], ["O", 0.1772, 0.8532, 0.56], ["Ba", 0.5312, 0.7907, 0.9272], ["Be", 0.1654, 0.5727, 0.5721], ["O", 0.5303, 0.5176, 0.6889], ["O", 0.9354, 0.353, 0.7436], ["Ba", 0.8342, 0.2216, 0.8742], ["Ba", 0.3044, 0.6789, 0.638], ["Ba", 0.3968, 0.3893, 0.7891], ["O", 0.7599, 0.2167, 0.6884], ["O", 0.6301, 0.6572, 0.9028], ["Ba", 0.9923, 0.892, 0.8771], ["O", 0.0589, 0.7287, 0.9696], ["O", 0.3826, 0.8312, 0.9737], ["O", 0.4765, 0.9445, 0.8275], ["Ba", 0.4406, 0.388, 0.9433], ["O", 0.8211, 0.6685, 0.5601], ["Be", 0.3229, 0.9085, 0.5732], ["Ba", 0.2291, 0.9036, 0.8186], ["O", 0.1312, 0.0572, 0.6759], ["Ba", 0.6965, 0.5414, 0.8678], ["O", 0.8044, 0.8397, 0.7709], ["Ba", 0.7189, 0.752, 0.6442], ["O", 0.9242, 0.7757, 0.6771], ["O", 0.5427, 0.6274, 0.8112], ["O", 0.2086, 0.1032, 0.7975], ["Ba", 0.4886, 0.2097, 0.593], ["Ba", 0.7239, 0.2318, 0.9349], ["Ba", 0.7586, 0.714, 0.7204], ["O", 0.3483, 0.5456, 0.7585], ["O", 0.5251, 0.5972, 0.9679], ["Ba", 0.7979, 0.6442, 0.7969], ["O", 0.9732, 0.3294, 0.9167], ["Ba", 0.5961, 0.8961, 0.5868], ["O", 0.4664, 0.9898, 0.5587], ["Ba", 0.3467, 0.3208, 0.6614], ["Be", 0.9397, 0.6844, 0.6566], ["O", 0.0789, 0.6951, 0.6501], ["Ba", 0.348, 0.4575, 0.5906], ["Ba", 0.8291, 0.6909, 0.9357], ["O", 0.3275, 0.1449, 0.9629], ["O", 0.8076, 0.5631, 0.644], ["O", 0.1435, 0.5296, 0.5996], ["Ba", 0.1223, 0.6326, 0.8789], ["O", 0.9145, 0.637, 0.8931], ["O", 0.3334, 0.1829, 0.5577], ["Ba", 0.2351, 0.9127, 0.9376], ["O", 0.1904, 0.4187, 0.6641], ["O", 0.8423, 0.8445, 0.9783], ["Ba", 0.9775, 0.4315, 0.6656], ["O", 0.1955, 0.356, 0.9638], ["Be", 0.6951, 0.447, 0.6271], ["Ba", 0.9484, 0.0306, 0.8066], ["O", 0.2012, 0.8772, 0.8668], ["O", 0.3426, 0.9184, 0.6016], ["O", 0.0298, 0.9357, 0.9234], ["O", 0.8598, 0.977, 0.6725], ["O", 0.0671, 0.7418, 0.7858], ["O", 0.9835, 0.5423, 0.7077], ["Ba", 0.4638, 0.0396, 0.8708], ["O", 0.8488, 0.804, 0.8365], ["Be", 0.886, 0.4411, 0.7284], ["O", 0.5887, 0.7971, 0.7258]]}, "definitions": "The barrier for holes is the channel's valence edge less the insulator's, and that for electrons is the insulator's conduction edge less the channel's. By our own rule, the glass's valence edge passes over one filled level for every 20 anions, which in oxides usually puts it 0.2 to 0.7 eV under the highest, and with nitrogen can put it further. Its conduction edge passes over up to as many empty levels that are spread over fewer than ten atoms.", "run_times": ["r²SCAN and HSE06 on the channel's crystal (4 atoms): 11 s on 16 vCPUs (Intel Xeon).", "melt, quench and vibrations of the glass with PET-MAD, 6 runs (100 atoms): 1,616 to 1,736 s each on 4 vCPUs (AMD EPYC).", "r²SCAN relaxation of the glass in the DFT code, 6 runs (100 atoms): 328 to 1,529 s each on 16 vCPUs (AMD EPYC, Intel Xeon).", "levels of the glass in the DFT code, once with HSE06 and twice with dielectric-dependent PBE0, 6 runs (100 atoms): 386 to 642 s each on 16 vCPUs (AMD EPYC, Intel Xeon).", "melt and quench of the insulator on the channel with PET-MAD, 10 runs (277 atoms): 682 to 1,529 s each on 16 vCPUs (AMD EPYC, Intel Xeon).", "r²SCAN relaxation of the stack in the DFT code, 10 runs (367 atoms): 481 to 1,798 s each on 16 vCPUs (AMD EPYC, Intel Xeon)."]}